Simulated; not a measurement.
{"formula": "CsHoIn2Br6", "space_group": "R3", "property": "relaxed structure and formation energy", "method": {"name": "r²SCAN+rVV10", "program": "our DFT code"}, "notes": ["A learned potential took the relaxation's first steps, and DFT finished it. No distortion of lower symmetry was looked for, except any that an order of spins or orbitals brings, so the crystal may be unstable against one.", "The hull is built from a list of measured and predicted phases of these elements, in the same method. Most of those were relaxed by a learned potential and then loosely by DFT, which in a few left the potential's cell as it was.", "A label such as In1 counts that element's sites, in the structure's order.", "Our list of phases has no other structure of this formula, so none was compared.", "Ho is calculated as trivalent, with its 4f electrons held in the core, so their moment and levels are left out. Its PAW file is pslibrary's, regenerated with an added f projector that was set by agreement with VASP.", "Holding 4f in the core leaves false steps in formation energy from one lanthanide to the next. The energy above the hull mostly cancels these steps. A frozen 4f shell overstates the lanthanides' contraction. In our r²SCAN tests against measured cells, insulators' volumes were typically 2% too large with Pr or Nd and 1 to 2% too small with Dy to Tm, against 0.5% too large with Y, La or Lu.", "The gap in r²SCAN+rVV10 is usually too narrow, but the 4f levels that are left out, above all Pr's and Tb's, can really lie inside a wide gap, and make the real one narrower still."], "caution": "Some of these results are doubtful; see the notes after them.", "values": {"formation_energy_eV_per_atom": -1.525, "energy_above_hull_meV_per_atom": 71, "band_gap_eV": 3.37, "gap_is_direct": false, "least_direct_gap_eV": 3.58, "density_g_per_cm3": 4.43, "volume_Å3_per_atom": 37.72, "magnetic_order_without_4f_moments": "none", "dimensions_of_bonding": 3, "is_polar": true, "nearest_neighbours_Å": {"Ho–Br": 2.76, "In–Br": 3.14, "Cs–Br": 3.44}, "neighbours": {"Cs": "6 Br (3 at 3.44 and 3 at 3.66 Å)", "Ho": "6 Br (3 at 2.76 and 3 at 2.82 Å) [HoBr₆ octahedron, angles 82 to 101°]", "In1": "6 Br (3 at 3.14 and 3 at 3.38 Å)", "In2": "6 Br (3 at 3.23 and 3 at 3.37 Å)", "Br1": "1 Ho at 2.76 Å, 2 In at 3.37 and 3.38 Å and 1 Cs at 3.66 Å", "Br2": "1 Ho at 2.82 Å, 2 In at 3.14 and 3.23 Å and 1 Cs at 3.44 Å"}, "lowest_mixture_of_other_formulas": [{"formula": "InBr", "space_group": "Cmcm", "share_of_atoms": 0.4, "formation_energy_eV_per_atom": -0.741, "structure_is_from": "the Materials Project"}, {"formula": "Cs3Ho2Br9", "space_group": "R-3c", "share_of_atoms": 0.35, "formation_energy_eV_per_atom": -2.173, "structure_is_from": "the Materials Project"}, {"formula": "CsHo2Br7", "space_group": "Pnma", "share_of_atoms": 0.25, "formation_energy_eV_per_atom": -2.154, "structure_is_by_analogy": true}], "energy_above_that_mixture_meV_per_atom": 71}, "structure": {"cell": {"a": 8.325, "c": 18.851}, "sites": [["Cs", "3a", 0, 0, 0], ["Ho", "3a", 0, 0, 0.4623], ["In", "3a", 0, 0, 0.2435], ["In", "3a", 0, 0, 0.7706], ["Br", "9b", 0.0469, 0.3023, 0.5393], ["Br", "9b", 0.0407, 0.7655, 0.3654]], "relaxed_in": "r²SCAN+rVV10", "before_relaxation": {"source": "a calculated one from the Alexandria database", "space_group": "R3", "cell": {"a": 8.25, "c": 21.64}, "sites": [["Cs", "3a", 0, 0, 0], ["Ho", "3a", 0, 0, 0.4847], ["In", "3a", 0, 0, 0.2886], ["In", "3a", 0, 0, 0.8022], ["Br", "9b", 0.0139, 0.2919, 0.5538], ["Br", "9b", 0.0321, 0.7505, 0.4016]]}}, "notes_on_the_results": {"notes": ["The crystal's relaxation moved far from the starting structure.", "Through its 6 Br, Ho shares a face with 1 In, edges with 3 In, and corners with 3 In. Through its 6 Br, In1 shares a face with 1 Ho, and corners with 3 Ho and 6 In (In–Br–In 109 to 143°). Through its 6 Br, In2 shares edges with 3 Ho, and corners with 6 In (In–Br–In 109 to 143°). That count leaves out Cs.", "The formation energy is relative to bcc Cs, hcp Ho (taken without spin, though weak 5d moments would lower that metal by about 20 meV per atom in r²SCAN with 4f frozen), fcc In and solid Br₂.", "No moments survive from a start with parallel spins.", "The band gap is indirect, from Γ to a point near k = (0.56, −0.37, 0.85). The least direct gap lies at a point near k = (0.69, −0.51, 0.65). Here k is in the reciprocal axes of the conventional cell."], "on_the_method": {"known_error": "On compounds with a large volume per atom in our tests, it missed measured formation enthalpies by 0.06 eV per atom and volumes by 1.7% on average. Its competing phases and elements may have used any of our builds. Put on one zero, their energies agreed within 0.13 meV per atom in nine of ten, but about one magnetic run in fifty ended in another state."}}, "run_times": {"relaxation_and_ground_state": ["The learned potential PET-OMat, first guess at the structure, which DFT may not use (10 atoms): 17 s on 4 vCPUs (AMD EPYC).", "Our DFT code, r²SCAN+rVV10 single point (10 atoms, 3×3×3 k-mesh, spin-polarised): 8 s on 4 vCPUs (AMD EPYC).", "Our DFT code, r²SCAN+rVV10 relaxation, 2 runs (10 atoms): 5 s (5×5×5 k-mesh, 2 steps) and 10 s (3×3×3 k-mesh, 10 steps) on 16 vCPUs (AMD EPYC).", "Our DFT code, r²SCAN+rVV10 relaxation (10 atoms, 3×3×3 k-mesh, 2 steps): 7 s on 4 vCPUs (AMD EPYC).", "Our DFT code, r²SCAN+rVV10 single point with band energies (10 atoms, 3×3×3 k-mesh, bands at 47 k-points): 5 s on 16 vCPUs (AMD EPYC).", "Our DFT code, r²SCAN+rVV10 single point with band energies, 2 runs (10 atoms, 3×3×3 k-mesh): 8 s (bands at 30 k-points) and 10 s (bands at 33 k-points) on 4 vCPUs (AMD EPYC).", "Together these used 8.7 vCPU-minutes."]}}